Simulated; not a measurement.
{"formula": "Mn17Fe12", "space_group": "I-43m", "property": "electric field gradients and quadrupole couplings", "method": {"name": "r²SCAN", "program": "dft", "known_error": "In our tests on 74 crystals, none a known magnet or with a U, 83 quadrupole couplings lay typically 10% from the measured ones, but small ones can be far off, and in four salts with nearly degenerate d orbitals Fe's Mössbauer splittings were mostly 1.6 to 3 times too large."}, "notes": ["The gradients are for atoms at rest. Vzz is the tensor's principal value of largest size. A coupling is the size of eQVzz/h, for the isotope's tabulated quadrupole moment Q (Stone, IAEA, INDC(NDS)-0833, 2021). A site's number counts its element's sites in the structure's order.", "The gradients are those of the magnetic state, whose order, uneven filling of the orbitals or slight distortion can give a site a gradient or an asymmetry that the structure's symmetry forbids. Where it makes a site's atoms differ, the largest is given. An NQR line leaves out the hyperfine field of that order, which would split it.", "The remaining notes are on the crystal's structure and ground state.", "r²SCAN puts the magnetic metals Cr, Fe and Co too low in energy beside many of their compounds, so one that has been made can seem unstable, most of all where that element is among its competing phases.", "r²SCAN can give a metal moments that are too large, or that the real one lacks, and can choose the wrong order.", "r²SCAN's large moments on Mn made several metals' volumes over 5% too large in our tests."], "caution": "Some of these results are doubtful; see the notes after them.", "values": {"sites": {"Mn1": {"Vzz_1e21_V_per_m2": 0.0}, "Mn2": {"Vzz_1e21_V_per_m2": -0.11, "asymmetry": 0.0, "Vzz_axis": "along ⟨111⟩ (towards a neighbouring Mn)", "isotope": "55Mn", "quadrupole_coupling_size_MHz": 0.881, "highest_NQR_line_MHz": 0.264}, "Mn3": {"Vzz_1e21_V_per_m2": -4.15, "asymmetry": 0.26, "Vzz_axis": "along ⟨110⟩", "isotope": "55Mn", "quadrupole_coupling_size_MHz": 33.1, "highest_NQR_line_MHz": 9.81}, "Fe": {"Vzz_1e21_V_per_m2": -2.57, "asymmetry": 0.56}}}, "structure": {"cell": {"a": 9.133}, "sites": [["Mn", "2a", 0, 0, 0], ["Mn", "8c", 0.1786, 0.1786, 0.1786], ["Mn", "24g", 0.1416, 0.1416, 0.4571], ["Fe", "24g", 0.0914, 0.0914, 0.7238]], "relaxed_in": "r²SCAN", "starting_structure": "a calculated one from the Alexandria database"}, "ground_state": {"method": "r²SCAN", "program": "dft", "energy_above_hull_meV_per_atom": 112, "magnetic_order": "ferrimagnetic"}, "notes_on_the_results": {"notes": ["By Löwdin's projections, Mn2's d orbitals hold 5.62 electrons, and dxy + dx²−y² − (dxz + dyz)/2 − dz² is −0.02, with z along the axis of Vzz; Mn3's d orbitals hold 5.68 electrons, and dxy + dx²−y² − (dxz + dyz)/2 − dz² is −0.17, with z along the axis of Vzz. These counts move charge from anions to cations, so they compare only between sites with like neighbours, and to about 0.03 electron. A positive imbalance makes Vzz more positive, but uneven p orbitals, which aren't counted, often outweigh it.", "At Fe, a coarser mesh of k-points may change the gradient by up to a quarter, or by 0.04 × 10²¹ V/m² where it is small."]}, "run_times": {"this_property": ["r²SCAN single point with electric field gradients, 2 runs (29 atoms, spin-polarised): 59 s (7×7×7 k-mesh) and 71 s (6×6×6 k-mesh) on 16 vCPUs (AMD EPYC).", "r²SCAN single point (29 atoms, 256 k-points, spin-polarised): 81 s on 16 vCPUs (AMD EPYC).", "Together these used 56 vCPU-minutes."]}}